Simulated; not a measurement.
{"formula": "BiInTeS2", "space_group": "P2_1/m", "property": "point defect", "of": {"defect": "Ce on Bi's site"}, "method": {"name": "r²SCAN+rVV10 supercell at one k-point, searched from several starting structures in PBEsol, corrected for its size, and set against HSE06's band edges", "program": "VASP 6.6.1, with our DFT code for the band edges and the permittivity, and pydefect 0.10.1 for the correction", "known_error": "Levels of a 4f shell weren't checked against measurement, but in r²SCAN Eu's lay 1.1 and 2.9 eV nearer the valence band, in two crystals, than an empirical model of spectra puts them; formation energies were 0.5 eV off for Schottky and Frenkel pairs, nearly all in halides, and a like calculation of neutral oxygen vacancies was 0.8 eV off."}, "notes": ["Charges from +1 to −3 were calculated, in a supercell of 50 atoms whose images lie 11.0 Å apart. There, at one mean-value k-point, away from Γ, VASP relaxed 19 defect structures with PBEsol, and then, with r²SCAN+rVV10, the best at each charge that the defect held. A relaxation stops, often at its first step in the second functional, once it is predicted to gain under 4 meV more in the first or 8 meV in the second, and that gain is counted. One that runs out of steps may have up to 50 meV left. The size correction (after Kumagai and Oba) uses a static permittivity of 20 to 109 by axis.", "Only the nearest neighbours are listed, so longer bonds may be left out.", "The remaining notes are on the crystal's structure and ground state.", "With spin–orbit coupling a gap in r²SCAN+rVV10 is usually too narrow, so it needn't be nearer the real one than the gap without."], "caution": "Some of these results are doubtful; see the notes after them.", "values": {"stable_charges": null, "transition_levels": null, "formation_energy_with_fermi_level_at_valence_band_top_eV": null, "formation_energy_with_fermi_level_in_mid_gap_eV": null}, "structure": {"cell": {"a": 6.748, "b": 5.321, "c": 7.947, "beta": 96.66}, "sites": [["Bi", "2e", 0.2416, 0.25, 0.4084], ["In", "2e", 0.1172, 0.25, 0.8619], ["Te", "2e", 0.4946, 0.25, 0.7628], ["S", "2e", 0.9015, 0.25, 0.5711], ["S", "2e", 0.9453, 0.25, 0.1215]], "relaxed_in": "r²SCAN+rVV10", "starting_structure": "a calculated one from the Alexandria database"}, "ground_state": {"method": "r²SCAN+rVV10", "program": "our DFT code", "energy_above_hull_meV_per_atom": 110, "magnetic_order": "none"}, "notes_on_the_results": {"notes": ["The band edges are HSE06's, by our DFT code, 1.6 eV apart. Aligned by the mean electrostatic potential, HSE06's valence-band top lies 0.21 eV below r²SCAN+rVV10's, and its conduction-band bottom 0.12 eV above r²SCAN+rVV10's, whose gap is 1.27 eV with the supercell's settings. These values leave out spin–orbit coupling, which narrows the ground state's gap by 0.12 eV. Unless it is said below, a deep level stays put while those edges move, so its depth changes by that edge's shift.", "The defect's levels aren't settled, since at a charge of −2 a run didn't finish or didn't settle.", "The study goes on without counting those runs of the defect, so none of the numbers below is settled. That leaves no calculated state at a charge of −2, though one there may be stable. It may lie far lower, so any formation energy below may be far too high, and any charge beyond those that were calculated is a guess. As the Fermi level rises through the gap, the defect's charge goes from +1 to 0. (+1/0) lies 0.58 eV above the valence-band top and 1.03 eV below the conduction-band bottom. A missing state could only deepen the donor level.", "At a charge of +1, it has 4 S at 2.72 to 2.84 Å and 3 Te at 3.15 to 3.40 Å, where Bi had 4 S at 2.76 to 2.85 Å and 3 Te at 3.12 to 3.56 Å. At a charge of 0, with one unpaired electron and 93% of the atoms' spin on one Ce, it has 4 S at 2.83 to 2.91 Å and 3 Te at 3.25 to 3.41 Å, where Bi had 4 S at 2.76 to 2.85 Å and 3 Te at 3.12 to 3.56 Å.", "Formation energy, not settled: 0.58 eV with the Fermi level in mid-gap (0.00 eV at the valence-band top and 0.58 eV at the conduction-band bottom), under the conditions of growth that favour the defect most, with chemical potentials, counted from the elements at 0 K, of −4.94 eV for Ce and −0.04 eV for Bi, in equilibrium with solid In₂S₃ from the Materials Project, solid Bi₂Te₂S from the Materials Project, solid Bi₂Te₃ from the Materials Project and solid Ce₃InS₆ (structure by analogy). These energies put the crystal 110 meV per atom above its competing phases of other formulas, so it is taken as level with them, which narrows the chemical potentials' range or fixes them.", "At a charge of +1 the defect can capture an electron from the conduction-band bottom, which frees 1.03 eV. Its luminescence isn't settled, since its levels aren't, so these numbers are only for information. The atoms then move, by 2.9 amu^½ Å in mass-weighted distance, and give 0.24 eV to phonons, so the emission peaks at 0.79 eV. Of that relaxation, 0.11 eV is the correction for the cell's size, mostly for the ions' polarisation beyond it. The motion and its forces are only those within the cell. By the forces that set off that motion, the phonons' mean energy is 27 meV, and so the Huang–Rhys factor is 8.8. That makes the band 0.19 eV wide at half its height in the cold, and 0.27 eV at 300 K. The two states' parabolas cross 0.66 eV up, which is the classical barrier to capture without light. Any error in HSE06's gap passes into these energies.", "At a charge of −2 at least one starting structure didn't settle, or rearranged the whole cell, and is left out. Where Ce has a partly filled d or f shell, its levels are less sure, since r²SCAN misplaces such a shell. Spin–orbit coupling is left out, though it is strong in the f shell of Ce. At a charge of −1 the extra electrons spread widely from each of the search's usual starting structures that settled in PBEsol, whose conduction band lies too low. So four distorted starting structures were relaxed again at a k-point where that band lies 0.60 eV higher. None gave a settled structure with those electrons localised in the gap. A DX centre isn't ruled out.", "The remaining notes are on the crystal's structure and ground state.", "Spin–orbit coupling narrows the gap in r²SCAN+rVV10 little, if at all. In our tests on such compounds of Pb, Bi or Po, that gap was typically 20 to 30% narrower than HSE06's, which may itself be too wide."]}, "run_times": {"this_property": ["Our DFT code, r²SCAN single point, 2 runs (10 atoms): 6 s (36 k-points) and 17 s (150 k-points) on 4 vCPUs (AMD EPYC).", "Our DFT code, r²SCAN single point with band energies (10 atoms, 36 k-points, bands at 97 k-points): 9 s on 16 vCPUs (AMD EPYC).", "Our DFT code, r²SCAN single point with band energies, 4 runs (10 atoms): from 9 s (36 k-points, bands at 10 k-points) to 22 s (36 k-points, bands at 67 k-points) on 4 vCPUs, summing to 55 s.", "Our DFT code, HSE06 single point with band energies (10 atoms, 75 k-points, bands at 9 k-points): 6.4 min on 16 vCPUs (AMD EPYC).", "Our DFT code, r²SCAN DFPT Γ-point phonons, permittivity and Born charges with their ground state (10 atoms, 60 k-points, 280-point k-mesh for the density and further k-points of its own for the field's response): 98 s on 16 vCPUs (AMD EPYC).", "Our DFT code, r²SCAN DFPT Γ-point phonons with their ground state (10 atoms, 210 k-points): 56 s on 16 vCPUs (AMD EPYC).", "pydefect, finite-size charge corrections, 19 runs: 2 to 4 s each on 4 vCPUs, summing to 49 s.", "Its runs, timed or not, include those on the perfect crystal, and any on an element, but not those behind its hull of competing phases."]}}